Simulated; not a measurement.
{"formula": "Ca3Co2Ga3", "space_group": "C2/m", "property": "orbital make-up of the electronic states", "method": {"name": "r²SCAN, with Löwdin's projections of the states", "program": "our DFT code", "known_error": "In our tests on 61 crystals, our DFT code and VASP agreed within 0.05 eV on a centre and 1 point on a share nine times in ten, but another choice of orbitals often changes a share by 10 to 60% of itself, and typically moves a centre by 0.1 eV, or by 0.3 for an early metal's d and 0.7 for a metal's p."}, "notes": ["Our DFT code projects the states on free atoms' orbitals, made orthogonal by Löwdin's method, and our own script averages over energy, so counts and shares are approximate.", "A shell's centre is the mean energy of the middle 80% of its filled states, over all its element's atoms, and its marks are the means around their 10% and 90% points. Its count includes its share of the bonds, so a formally empty shell has one too.", "Energies are from the Fermi level, and states are counted down to −12 eV, or −17 for Ga 4s and Ga 4p. A shell may have gaps between its marks, so its centre is a mean and needn't be a level. Weight in a distant band can pull a mark far out, and the centre too.", "Densities of states are of both spins, and are converged to about 5%, except beside narrow peaks and in dips. Those at the Fermi level are averaged over about 0.1 eV, so beside a steep edge they take in its tail.", "The rest of the states lies in shells that aren't named, such as most elements' outer s, or in no orbital, as between the atoms. Most metals' empty p shells aren't projected on, so their neighbours' counts and shares take in part of that weight.", "The empty d shell of Ca is projected on for the shares, and not for the counts.", "The d shell of Ca is wide enough to take in part of the neighbours' states, so its weight at the Fermi level can be too high.", "The remaining notes are on the crystal's structure and ground state.", "r²SCAN puts the magnetic metals Cr, Fe and Co too low in energy beside many of their compounds, so one that has been made can seem unstable, most of all where that element is among its competing phases.", "r²SCAN can give a metal moments that are too large, or that the real one lacks, and can choose the wrong order."], "structure": {"cell": {"a": 16.83, "b": 3.944, "c": 5.174, "beta": 97.92}, "sites": [["Ca", "2a", 0, 0, 0], ["Ca", "4i", 0.1552, 0, 0.5567], ["Co", "4i", 0.2227, 0, 0.0604], ["Ga", "2d", 0, 0.5, 0.5], ["Ga", "4i", 0.3588, 0, 0.9372]], "relaxed_in": "r²SCAN", "starting_structure": "a calculated one from the Alexandria database"}, "values": {"filled_shells": {"Co 3d": {"electrons_per_atom": 8.0, "centre_eV": -2.0, "lower_mark_eV": -3.5, "upper_mark_eV": -0.6}, "Ga 4s": {"electrons_per_atom": 1.5, "centre_eV": -6.1, "lower_mark_eV": -7.7, "upper_mark_eV": -2.6}, "Ga 4p": {"electrons_per_atom": 2.7, "centre_eV": -1.91, "lower_mark_eV": -4.5, "upper_mark_eV": -0.4}}, "states_at_the_fermi_level_per_eV_per_atom": 0.44, "mean_states_per_eV_per_atom_in_ranges_from_the_fermi_level": {"−1.5 to 0 eV": 0.78, "−0.3 to 0 eV": 0.54, "0 to 0.3 eV": 0.52, "0 to 1.5 eV": 0.54}, "shares_at_the_fermi_level_percent": {"Co 3d": 36, "Ga 4p": 35, "Ca 3d": 18, "Ga 4s": 3, "the rest": 8}, "states_at_the_fermi_level_per_eV_per_atom_of_its_element": {"Ca 3d": 0.22, "Co 3d": 0.63, "Ga 4s": 0.033, "Ga 4p": 0.42}}, "ground_state": {"method": "r²SCAN", "program": "our DFT code", "energy_above_hull_meV_per_atom": 131, "magnetic_order": "antiferromagnetic"}, "notes_on_the_results": {"notes": ["Within 1.5 eV of the Fermi level the density of states, per eV and atom and averaged over about 0.1 eV, is highest (1.07) at −0.70 eV. It stays above half of that from −2.73 to −0.12 eV, which reaches beyond those 1.5 eV. Within 1.5 eV of the Fermi level it is lowest (0.41) at +0.45 eV."]}, "run_times": {"this_property": ["Our DFT code, r²SCAN single point with density of states, 2 runs (16 atoms, 324 k-points, 2,023-point k-mesh for the density of states, spin-polarised): 4.3 to 4.4 min each on 16 vCPUs (AMD EPYC).", "Of these, the runs added for the analysis of the shells (methods run: r²SCAN) used 69 vCPU-minutes.", "Of these, the runs added for the analysis of the Fermi level (methods run: r²SCAN) used 71 vCPU-minutes.", "A calculation may also rest on runs that weren't added for it."]}}